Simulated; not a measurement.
{"formula": "NaPO3", "space_group": "P-1", "property": "point defect", "of": {"defect": "interstitial Na"}, "method": {"name": "r²SCAN supercell at one k-point, searched from several starting structures in PBEsol, corrected for its size, and set against HSE06's band edges", "program": "VASP 6.6.1, with our DFT code for the band edges and the permittivity, and pydefect 0.10.1 for the correction"}, "notes": ["Charges from +1 to −1 were calculated, in a supercell of 90 atoms whose images lie 10.0 Å apart. There, at one mean-value k-point, away from Γ, VASP relaxed six defect structures with PBEsol, and then, with r²SCAN, the best at each charge that the defect held. A relaxation stops, often at its first step in the second functional, once it is predicted to gain under 4 meV more in the first or 8 meV in the second, and that gain is counted. One that runs out of steps may have up to 50 meV left. The size correction (after Kumagai and Oba) uses a static permittivity of 4.6 to 5.8 by axis.", "Only its likeliest places were calculated, so a lower one may have been missed. Only the nearest neighbours are listed, so longer bonds may be left out. HSE06 often makes so wide a gap too narrow, by a few tenths of an eV or, in the widest, by over 2 eV, so levels may lie further from one edge or both than is given, and one just inside the true gap may be missed. The edges' error also passes into the formation energies of charged states, and of those with a shallow or localised carrier.", "The remaining notes are on the crystal's structure and ground state.", "The gap in r²SCAN is typically 20 to 30% too narrow, by our tests."], "caution": "Some of these results are doubtful; see the notes after them.", "values": {"host_band_gap_eV": 7.2, "stable_charges": [1, 0], "further_charges_may_be_stable": true, "transition_levels": [{"charges": "+1/0", "above_valence_band_eV": null, "below_conduction_band_eV": null}], "formation_energy_with_fermi_level_at_valence_band_top_eV": {"+1": -2.85, "0": null}, "formation_energy_with_fermi_level_in_mid_gap_eV": 0.75, "growth_for_these_energies": {"favours_the_defect": "most", "chemical_potentials_from_elements_at_0_K_eV": {"Na": -2.07}, "in_equilibrium_with": ["elemental P", "solid Na₅P₃O₁₀ from the Materials Project"]}, "opposite_growth": {"chemical_potentials_from_elements_at_0_K_eV": {"Na": -4.07}, "in_equilibrium_with": ["O₂ gas at 1000 K and 1 bar", "solid P₂O₅ from the Materials Project"], "adds_to_formation_energy_eV": 2.0}, "unpaired_electrons": {"+1": 0, "0": 1}}, "structure": {"cell": {"a": 7.017, "b": 7.066, "c": 7.832, "alpha": 93.61, "beta": 103.12, "gamma": 90.01}, "sites": [["Na", "2i", 0.0551, 0.2516, 0.2799], ["Na", "2i", 0.256, 0.4769, 0.0148], ["Na", "2i", 0.4215, 0.7434, 0.7017], ["P", "2i", 0.0405, 0.7369, 0.3187], ["P", "2i", 0.2806, 0.9461, 0.1162], ["P", "2i", 0.3792, 0.2644, 0.6784], ["O", "2i", 0.0431, 0.5623, 0.2016], ["O", "2i", 0.1271, 0.7334, 0.5099], ["O", "2i", 0.132, 0.9133, 0.2424], ["O", "2i", 0.1772, 0.1839, 0.7105], ["O", "2i", 0.2424, 0.8062, 0.962], ["O", "2i", 0.2755, 0.1541, 0.0956], ["O", "2i", 0.3658, 0.2694, 0.4873], ["O", "2i", 0.4415, 0.4381, 0.7968], ["O", "2i", 0.4893, 0.9124, 0.247]], "relaxed_in": "r²SCAN", "starting_structure": "a calculated one from the Materials Project"}, "ground_state": {"method": "r²SCAN", "program": "our DFT code", "energy_above_hull_meV_per_atom": 0, "magnetic_order": "none"}, "notes_on_the_results": {"notes": ["Aligned by the mean electrostatic potential, HSE06's valence-band top lies 0.85 eV below r²SCAN's, and its conduction-band bottom 0.33 eV above r²SCAN's, whose gap is 6.02 eV with the supercell's settings. Unless it is said below, a deep level stays put while those edges move, so its depth changes by that edge's shift.", "It isn't known whether the defect can turn negative.", "At a charge of +1, it has 6 O at 2.16 to 2.59 Å. At a charge of 0 the defect has the localised electron. 33% of its orbital is on one P, with 55% in all on three O nearby. The P's 4 bonds to O, of 1.50 to 1.60 Å, lengthen by between 0.03 and 0.56 Å. The P moves 0.24 Å relative to those neighbours.", "From its element at 0 K, whatever else that would form, it costs 2.07 eV less.", "The following capture's numbers are only for information, and aren't settled, since the energy of one of its two charges isn't. At a charge of 0 the defect can capture a hole from the valence-band top, which frees 5.13 eV. The atoms then move, by 4.8 amu^½ Å in mass-weighted distance, and give 3.81 eV to phonons, so the emission peaks at 1.32 eV. Of that relaxation, 0.44 eV is the correction for the cell's size, mostly for the ions' polarisation beyond it. The motion and its forces are only those within the cell. By the forces that set off that motion, the phonons' mean energy is 53 meV, and so the Huang–Rhys factor is 72. That makes the band 1.06 eV wide at half its height in the cold, and 1.20 eV at 300 K. The two states' parabolas cross 0.12 eV up, which is the classical barrier to capture without light. Any error in HSE06's gap passes into these energies.", "At a charge of 0 the electron is loosely trapped. In our tests such ones came out up to 1.1 eV deeper than in HSE06, so that charge's energy and levels aren't settled.", "These numbers aren't settled, and are only for information. With the Fermi level at the valence-band top, the formation energy came out at 2.28 eV at a charge of 0. A localised carrier's energy is from an orbital of the distorted cell without it, and moves with its band edge from r²SCAN to HSE06. Counted from the valence-band top, the runs put the level (+1/0) at 5.13 eV.", "O₂ is taken as no richer than at 1000 K and 1 bar, and all else is at 0 K. With the Fermi level less than 2.85 eV above the valence-band top its energy is below zero, so it would form until it had pushed the Fermi level back."], "on_the_method": {"known_error": "This sort of defect wasn't checked systematically, but donors' levels deeper than 0.1 eV were 0.4 eV from measured ones on average, and anion vacancies' 0.6 eV; formation energies were 0.5 eV off for Schottky and Frenkel pairs, nearly all in halides, and a like calculation of neutral oxygen vacancies was 0.8 eV off."}}, "run_times": {"this_property": ["Our DFT code, r²SCAN single point (30 atoms, 24 k-points): 26 s on 4 vCPUs (Intel Xeon Platinum 8259CL).", "Our DFT code, HSE06 single point with band energies (30 atoms, 18 k-points, bands at 1 k-point): 1.8 min on 16 vCPUs (AMD EPYC).", "Our DFT code, r²SCAN single point with band energies (30 atoms, 48 k-points, bands at 4 k-points): 10 s on 16 vCPUs (AMD EPYC).", "Our DFT code, r²SCAN DFPT Γ-point phonons, permittivity and Born charges with their ground state (30 atoms, 24 k-points, further k-points of its own for the field's response): 53 s on 16 vCPUs (AMD EPYC).", "pydefect, finite-size charge corrections, 11 runs: 2 to 3 s each on 4 vCPUs (AMD EPYC), summing to 32 s.", "Its runs, timed or not, include those on the perfect crystal, and any on an element, but not those behind its hull of competing phases."]}}